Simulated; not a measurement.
{"formula": "LaPdBi", "space_group": "F-43m", "property": "relaxed structure and ground state", "method": {"name": "r²SCAN+D3", "program": "dft", "in_general": "The crystal is relaxed with density functional theory in a plane-wave PAW code, using r²SCAN+D3, with spin. That is r²SCAN, a meta-GGA functional, with the D3(BJ) correction for dispersion forces. DFT starts from a learned potential's guess (PET-MAD or PET-OMat) where that lies near the starting structure, and from the starting structure too where the guess goes far. A few collinear magnetic orders are tried wherever a moment survives, and the relaxation keeps the starting symmetry unless such an order lowers it. All this is at 0 K, for perfectly ordered crystals, without zero-point energy, spin–orbit coupling or a Hubbard U. D3 adds an attraction between pairs of atoms, whose strength goes by their elements and their numbers of neighbours. It is used with Becke–Johnson damping and without its three-body term. D4 has one, but its pair terms differ too, since they depend on charges and have other fitted numbers. In the binding between layers, chains or molecules, that difference outweighed the triples in about half of 38 crystals that we compared. For some elements the pairs' strength can change abruptly with the number of neighbours, which put steps of up to 75 meV per atom in the energies of their measured crystals as we scaled the cells. Such steps turned up with Cr, Mn, Fe, Co, Ni, Ge, Mo, Tc, Ru, Pd, In, Sn, W, Re, Tl and Pb, though seldom with some of them.", "caveats": ["Spin–orbit coupling, which is left out, may narrow or close this gap. In our tests on 266 insulators with bismuth, pooled over methods from PBE and r²SCAN to hybrids and G₀W₀, it took 0.45 eV off the gap in the median, and up to 1.7."]}, "notes": ["The dispersion term of r²SCAN+D3 can change abruptly with an atom's number of neighbours. As we scaled measured crystals' cells, this put steps of up to 2 meV per atom in the energies of some with Pd. We didn't check this crystal or its elements' references for such a step. One could make its cell and energy wrong."], "values": {"volume_Å3_per_atom": 27.17, "density_g_per_cm3": 9.25, "formation_energy_eV_per_atom": -1.098, "band_gap_eV": 0.38, "least_direct_gap_eV": 0.73, "magnetic_order": "none"}, "structure": {"cell": {"a": 6.883}, "sites": [["La", "4a", 0, 0, 0], ["Pd", "4c", 0.25, 0.25, 0.25], ["Bi", "4b", 0.5, 0.5, 0.5]], "relaxed_in": "r²SCAN+D3", "starting_structure": "a calculated one from the Materials Project", "before_relaxation": {"space_group": "F-43m", "cell": {"a": 6.925}, "sites": [["La", "4a", 0, 0, 0], ["Pd", "4c", 0.25, 0.25, 0.25], ["Bi", "4b", 0.5, 0.5, 0.5]]}}, "notes_on_the_results": {"notes": ["Relaxed LaPdBi: space group F-43m, 3 atoms in the primitive cell, 27.17 Å³ per atom, 9.25 g/cm³", "Neighbours: La has 4 Pd at 2.98 Å and 6 Bi at 3.44 Å. Pd has 4 La at 2.98 Å and 4 Bi at 2.98 Å. Bi has 4 Pd at 2.98 Å and 6 La at 3.44 Å.", "Formation energy: −1.098 eV per atom, from double hcp La (space group P6_3/mmc), fcc Pd (space group Fm-3m, ferromagnetic in r²SCAN+D3, unlike the real metal; the moments lower it by about 10 meV per atom) and rhombohedral Bi (space group R-3m).", "Magnetism: no moments survive from a start with parallel spins.", "Band gap (r²SCAN+D3): 0.38 eV, indirect, from Γ to a point near k = (0.75, 0, 0). The least direct gap is 0.73 eV, at Γ. Spin–orbit coupling, which is left out, may narrow or close this gap. In our tests on 266 insulators with bismuth, pooled over methods from PBE and r²SCAN to hybrids and G₀W₀, it took 0.45 eV off the gap in the median, and up to 1.7. Here k is in the reciprocal axes of the conventional cell."]}, "run_times": {"this_calculation": ["r²SCAN+D3 single point, 4 runs (3 atoms): from 3 s (5×5×5 k-mesh, spin-polarised, light settings) to 14 s (8×8×8 k-mesh) on 4 vCPUs, summing to 37 s.", "r²SCAN+D3 relaxation (3 atoms, 6×6×6 k-mesh, 3 steps): 5 s on 4 vCPUs (AMD EPYC).", "r²SCAN+D3 single point with band energies, 2 runs (3 atoms, 7×7×7 k-mesh): 5 s (bands at 69 k-points) and 9 s (bands at 8 k-points) on 4 vCPUs (AMD EPYC).", "s-dftd3, D3 dispersion energies at several volumes (3 atoms): 2 s on 4 vCPUs (AMD EPYC).", "Together these used 3.9 vCPU-minutes."]}}